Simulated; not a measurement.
{"formula": "NbC", "space_group": "Fm-3m", "property": "plasma frequency and Fermi velocity", "method": {"name": "r²SCAN", "program": "The DFT code and BoltzTraP2 26.3.1", "known_error": "In our tests on 28 metals, its plasma frequencies missed the measured ones by 13% in the median and were mostly too high, most of all in the magnets Fe and FeSn, at 1.7 and 2.6 times the measured."}, "notes": ["BoltzTraP2 interpolated the bands from 286 irreducible k-points. The sums over the Fermi surface are at 300 K, without spin–orbit coupling. The plasma frequency is Drude's, unscreened. All electrons are taken to have one mean free path λ, which isn't calculated. Correlations that make electrons heavier are left out."], "values": {"plasma_frequency_eV": 7.71, "rms_fermi_velocity_1e5_m_per_s": 8.56, "resistivity_times_mean_free_path_1e-16_ohm_m2": 7.13}, "structure": {"cell": {"a": 4.482}, "sites": [["Nb", "4a", 0, 0, 0], ["C", "4b", 0.5, 0.5, 0.5]], "relaxed_in": "r²SCAN", "starting_structure": "a measured one from the Crystallography Open Database"}, "ground_state": {"method": "r²SCAN", "program": "dft", "energy_above_hull_meV_per_atom": 5, "magnetic_order": "none"}, "run_times": {"this_property": ["r²SCAN single point with band energies, 3 runs (2 atoms, 12×12×12 k-mesh): from 1 s (bands at 286 k-points) to 3 s (bands at 320 k-points) on 4 vCPUs, summing to 6 s.", "BoltzTraP2, band interpolation and Boltzmann transport, 2 runs (2 atoms, 5 bands): 7 s (120 irreducible k-points) and 9 s (286 irreducible k-points) on 4 vCPUs (Intel Xeon).", "Together these used 88 vCPU-seconds."]}}